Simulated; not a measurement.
{"formula": "Pd2OF2", "space_group": "I4_1/amd", "property": "spin–orbit splittings at the band edges", "method": {"name": "r²SCAN with spin–orbit coupling", "program": "dft", "known_error": "In our tests on 11 semiconductors with no atom heavier than tellurium, r²SCAN's split-off energies were typically 5% under the measured ones (in Carrier and Wei, arXiv:cond-mat/0403409), while its gaps are usually too narrow, and its spin splittings have had only one test against measurement (Sakano et al., arXiv:1205.3005)."}, "notes": ["The bands, and so the gap, were made self-consistent with spin–orbit coupling, with no atom moved.", "The crystal has an inversion, which with time reversal keeps every level twofold, so no band's spins are split.", "Coordinates of k are in the reciprocal axes of the conventional cell.", "The remaining notes are on the crystal's structure and ground state.", "In our tests on compounds of Rh, Ir, Pd, Pt or Au with oxygen or a halogen, the gap in r²SCAN was typically 30 to 50% narrower than HSE06's, which may itself be too wide."], "values": {"r²SCAN_gap_without_the_coupling_eV": 1.21, "r²SCAN_gap_with_the_coupling_eV": 1.19, "valence_top_at": "Γ", "conduction_bottom_at": "near k = (0.23, 0.02, 0)", "valence_spin_splitting_meV": 0, "valence_spin_splitting_coefficient_α_eV_Å": 0, "conduction_spin_splitting_meV": 0, "conduction_spin_splitting_coefficient_α_eV_Å": 0}, "structure": {"origin_choice": 2, "cell": {"a": 6.006, "c": 10.414}, "sites": [["Pd", "8c", 0, 0, 0], ["O", "4a", 0, 0.75, 0.125], ["F", "8e", 0, 0.25, 0.1309]], "relaxed_in": "r²SCAN", "starting_structure": "a calculated one from the Open Quantum Materials Database"}, "ground_state": {"method": "r²SCAN", "program": "dft", "energy_above_hull_meV_per_atom": 109, "magnetic_order": "none"}, "notes_on_the_results": {"notes": ["Without the coupling, the valence edge at Γ has three levels within 68 meV. With it, the second pair of levels there lies 20 meV lower than the first, and the third 93 meV lower. The closest fit to one threefold level has a split-off energy of 48 meV. That doesn't count as a value, since unrelated levels can fit so small an energy by chance.", "Without the coupling, the conduction edge isn't a threefold level that lies clear of the other bands, so it gets no split-off energy."]}, "run_times": {"this_property": ["r²SCAN+SOC single point with band energies (10 atoms, 75 k-points, with a search for the band edges over many further k-points): 6 s on 16 vCPUs (AMD EPYC)."]}}